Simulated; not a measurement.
{"molecule": "RuOBr2", "what": "How dibromooxoruthenium ionises, takes up an electron and breaks into ions, in the gas", "formula": "Br2ORu", "about": "Each species is calculated as one molecule in vacuum, in its lowest form found. Molecules are chosen to fill series, and some have never been made.", "series": ["The ions of MOBr2, in the gas", "The ions of Ru(O)X2, in the gas", "The ions of RuOₙBr2, in the gas", "The ions of RuOBrₙ, in the gas", "Ions by the loss of O from MOBr2, in the gas", "Ions by the loss of O from Ru(O)X2, in the gas", "Ions by the loss of O from RuOBrₙ, in the gas", "Ions by the loss of Br from MOBr2, in the gas", "Ions by the loss of X from Ru(O)X2, in the gas", "Ions by the loss of Br from RuOₙBr2, in the gas", "Ions by the loss of Br from RuOBrₙ, in the gas"], "method": {"program": "PySCF 2.15.1, with density fitting. Our own code converges most of its orbitals, by direct minimisation, moves the atoms, and does some of its sums in a faster order.", "structures": "Relaxed in ωB97X-D3(BJ) and def2-TZVP (def2-SVP on C and H past 12 atoms), with core potentials beyond Kr, and with diffuse s and p functions for an anion. Differences of its forces gave the harmonic vibrations. Hirshfeld's charges and spins rest on spherical, spin-restricted Hartree–Fock atoms in their ground configurations, with fractional fillings.", "search": "A neutral's shapes, conformers and spins were searched with the learned potential OrbMol-v2, and then with DFT. Each ion was relaxed in its likely spins, first in def2-SVP, from the neutral's structure, from forms that the potential proposed and, with up to 8 atoms, from stretched and bent ones. It's the lowest form that any start reached, even if its bonds changed. Other isomers weren't searched for, and may lie lower.", "energies": "Differences of single points on those structures, with all electrons and scalar relativity (X2C), in x2c-TZVPPall with diffuse s, p and d functions (on H, x2c-TZVPall with a diffuse s). Each electronic state is the lowest found in ωB97X-D3(BJ), and the other methods start from it. Open shells are unrestricted, and so is a singlet where that was found to lower it. The main method is ωB97M-V, whose VV10 term is added after convergence, and B2GP-PLYP is a double hybrid. Each species has the spin that is lowest in ωB97M-V, unless all three other functionals put another lower. PBE0, and r²SCAN more so, tend to spread a hole or an extra electron too widely, which makes such ions too stable. An anion counts only if it holds its electron, in ωB97M-V and at its own structure, since the energy of one that doesn't depends on the basis.", "CCSD(T)": "On BHandHLYP's determinant of the same state, in x2c-QZVPPall with diffuse s to f functions (on H, x2c-TZVPPall with diffuse s and p). The empty orbitals are cut to the natural ones with fillings over about 10⁻⁴, and MP2 adds the rest. The valence is correlated, with the outer core of groups 1 to 12 and the filled d shell of groups 13 and 14. It isn't extrapolated to a complete basis.", "shared_terms": "Every method's value includes the same spin–orbit shift, from two-component X2C with Boettger's screening, in a split-valence basis, with 30% exact and 70% non-collinear Slater exchange, whose spin part is scaled where a transition metal's spin would otherwise change. In tests that scaling itself lowered a state by up to 0.14 eV (2% of an ionisation energy), and which states had it isn't recorded. The shift can also miss much of a degenerate level's lowering, which matters most in small radicals of heavy metals. Adiabatic values and thresholds are for 0 K, with the same unscaled zero-point energies. Vertical ones have none. An affinity is positive where the anion lies below the neutral.", "neutrals_whose_search_was_refined_in_PBE0-D3(BJ)_in_dft": ["RuBr2"]}, "checks_against_measurements": ["On 24 measured vertical ionisation energies of transition metals' compounds (d⁰ and d¹⁰ halides and oxides, metallocenes and two carbonyls), ωB97M-V is off by a mean of 0.22 eV (2.3%), which passes the limit of 5% that was set beforehand, as do its trends. It had no case like this one, so this counts as unchecked.", "On 23 measured adiabatic ionisation energies of transition metals' compounds (small oxides, carbonyls, Cp compounds and three monofluorides), ωB97M-V is off by a mean of 0.22 eV (2.9%), which passes the limit of 5% that was set beforehand, as do its trends. It had no case like this one, so this counts as unchecked.", "On 36 measured adiabatic electron affinities of transition metals' compounds (mostly oxides and carbonyls, with only two halides), ωB97M-V is off by a mean of 0.20 eV (9.8%), which passes the limit of 12% that was set beforehand, as do its trends. It had no case like this one, so this counts as unchecked.", "On 14 measured vertical detachment energies (two thirds of them of metal halides' closed-shell anions), ωB97M-V is off by a mean of 0.13 eV (2.7%), but that is too few to judge. It gave no value for 1 more. Its mean signed error is -2.0%, and its largest is 0.22 eV. Its differences between related molecules are 17% off, and 5 of the 5 that are clearly not zero have the right sign. The other methods' mean errors are PBE0-D3(BJ) 11.1% on 14, r²SCAN-D4 15.0% on 14, B2GP-PLYP-D3(BJ) 5.4% on 14, CCSD(T) 1.2% on 14.", "On 16 measured thresholds of dissociative ionisation (of halomethanes, three hydrides and three carbonyls), ωB97M-V is off by a mean of 0.25 eV (2.1%), which passes the limit of 3% that was set beforehand, as do its trends. It had no case like this one, so this counts as unchecked.", "Vertical affinities and the other thresholds have no check of their own."], "check_of_the_search": "120 of these molecules, of up to 25 atoms, were drawn at random and calculated again from other starts, with twice the search. Of 63 main-group ones, 59 kept their ionisation energies and adiabatic affinity within 0.05 eV (about 0.5% of an ionisation energy), and in 1 a value changed by over 0.2 eV or only one search found the ion. Of 57 with a transition metal, 54 kept their ionisation energies and adiabatic affinity within 0.05 eV (about 0.5% of an ionisation energy), and in none a value changed by over 0.2 eV or only one search found the ion.", "check_in_a_second_code": "Psi4 1.11 repeated ωB97M-V's single points for 56 small molecules drawn at random, from its own first guess and with no search for the electronic state. Of 99 adiabatic ionisation energies and affinities, 88 agree within 0.02 eV (about 0.2% of an ionisation energy, or 1% of an affinity), and 9 differ by over 0.1 eV. In 8 of those Psi4's total energies are the higher, as they would be if it stopped in a higher state. The median difference is 0.3 meV. ", "doubts": ["Some of these results are doubtful; see the notes after them."], "ionisation": {"vertical_ionisation_energy": {"eV": {"ωB97M-V": 9.68, "PBE0-D3(BJ)": 9.4, "r²SCAN-D4": 9.08, "B2GP-PLYP-D3(BJ)": 9.48, "CCSD(T)": 9.37}, "agreement": "They agree on its sign, and span 0.60 eV (6% of ωB97M-V's).", "of_which_eV": {"spin–orbit": -0.01}}, "adiabatic_ionisation_energy": {"eV": {"ωB97M-V": 9.62, "PBE0-D3(BJ)": 9.34, "r²SCAN-D4": 9.07, "B2GP-PLYP-D3(BJ)": 9.4, "CCSD(T)": 9.36}, "agreement": "They agree on its sign, and span 0.55 eV (6% of ωB97M-V's).", "of_which_eV": {"zero-point": 0.01, "spin–orbit": 0.0}}, "the_ion's_relaxation_from_the_neutral's_structure_in_ωB97M-V_eV": -0.08, "the_orbital_that_is_emptied_in_ωB97M-V": {"percent_on": {"Br 4p": 51, "Ru 4d": 49}, "rms_radius_Å": 1.9, "without_that_electron_it_is_a": "doublet"}}, "attachment": {"vertical_electron_affinity": {"eV": {"ωB97M-V": 2.89, "PBE0-D3(BJ)": 2.73, "r²SCAN-D4": 2.5, "B2GP-PLYP-D3(BJ)": 2.45, "CCSD(T)": 2.68}, "agreement": "They agree on its sign, and span 0.44 eV (15% of ωB97M-V's).", "of_which_eV": {"spin–orbit": -0.03}}, "adiabatic_electron_affinity": {"eV": {"ωB97M-V": 3.18, "PBE0-D3(BJ)": 3.0, "r²SCAN-D4": 2.81, "B2GP-PLYP-D3(BJ)": 2.79, "CCSD(T)": 3.03}, "agreement": "They agree on its sign, and span 0.39 eV (12% of ωB97M-V's).", "of_which_eV": {"zero-point": 0.01, "spin–orbit": -0.03}}, "anion's_vertical_detachment_energy": {"eV": {"ωB97M-V": 3.38, "PBE0-D3(BJ)": 3.15, "r²SCAN-D4": 2.87, "B2GP-PLYP-D3(BJ)": 3.05, "CCSD(T)": 3.15}, "agreement": "They agree on its sign, and span 0.51 eV (15% of ωB97M-V's).", "of_which_eV": {"spin–orbit": -0.04}}, "the_ion's_relaxation_from_the_neutral's_structure_in_ωB97M-V_eV": -0.28, "the_extra_electron's_orbital_in_the_relaxed_anion_in_ωB97M-V": {"percent_on": {"Ru 4d": 65, "O 2p": 26, "Br 4p": 6}, "rms_radius_Å": 1.4, "note": "One of the two states is a broken-symmetry singlet, which can make this orbital too local.", "without_that_electron_it_is_a": "singlet"}}, "breaking": {"a_threshold_is": "The least energy that an electron has to bring, for two parts at rest in their lowest forms. An ion can appear later than that, since no barrier or rate of breaking is calculated, and attachment happens only at the molecule's resonances, which aren't calculated either. A negative threshold means that the step gives out energy. To break a bond into neutrals or an ion pair, an electron usually has to excite the molecule first, which can take several eV more than the energy given. Only the breaks that are listed were calculated, and another, such as one within a ligand or the loss of H2 or HX, may need less.", "breaks": [{"parts": [{"species": "RuBr2", "name": "ruthenium dibromide", "spins": {"RuBr2": "quintet", "RuBr2⁺": "quartet", "RuBr2⁻": "quartet"}, "in_ωB97M-V_eV": {"adiabatic ionisation energy": 9.41, "adiabatic electron affinity": 2.9}}, {"species": "O", "name": "oxygen atom", "spins": {"O": "triplet", "O⁺": "quartet", "O⁻": "doublet"}, "in_ωB97M-V_eV": {"adiabatic ionisation energy": 13.79, "adiabatic electron affinity": 1.47}}], "thresholds": [{"bond dissociation energy at 0 K": "RuOBr2 → RuBr2 + O", "eV": {"ωB97M-V": 4.09, "PBE0-D3(BJ)": 4.11, "r²SCAN-D4": 4.66, "B2GP-PLYP-D3(BJ)": 4.83, "CCSD(T)": 4.45}, "agreement": "They agree on its sign, and span 0.74 eV (18% of ωB97M-V's).", "of_which_eV": {"zero-point": -0.09, "spin–orbit": 0.0}}, {"dissociative ionisation": "e⁻ + RuOBr2 → RuBr2⁺ + O + 2 e⁻", "eV": {"ωB97M-V": 13.5, "PBE0-D3(BJ)": 13.36, "r²SCAN-D4": 13.69, "B2GP-PLYP-D3(BJ)": 14.04, "CCSD(T)": 13.79}, "agreement": "They agree on its sign, and span 0.68 eV (5% of ωB97M-V's).", "of_which_eV": {"zero-point": -0.08, "spin–orbit": -0.11}, "dissociation_energy_of_RuOBr2⁺_into_these_in_ωB97M-V_eV": 3.89}, {"dissociative ionisation": "e⁻ + RuOBr2 → RuBr2 + O⁺ + 2 e⁻", "eV": {"ωB97M-V": 17.87, "PBE0-D3(BJ)": 17.94, "r²SCAN-D4": 18.35, "B2GP-PLYP-D3(BJ)": 18.48, "CCSD(T)": 17.95}, "agreement": "They agree on its sign, and span 0.61 eV (3% of ωB97M-V's).", "of_which_eV": {"zero-point": -0.09, "spin–orbit": 0.0}, "dissociation_energy_of_RuOBr2⁺_into_these_in_ωB97M-V_eV": 8.26}, {"dissociative attachment": "e⁻ + RuOBr2 → RuBr2⁻ + O", "eV": {"ωB97M-V": 1.19, "PBE0-D3(BJ)": 1.5, "r²SCAN-D4": 2.09, "B2GP-PLYP-D3(BJ)": 2.03, "CCSD(T)": 1.65}, "agreement": "They agree on its sign, and span 0.90 eV (76% of ωB97M-V's).", "of_which_eV": {"zero-point": -0.1, "spin–orbit": -0.01}, "dissociation_energy_of_RuOBr2⁻_into_these_in_ωB97M-V_eV": 4.37}, {"dissociative attachment": "e⁻ + RuOBr2 → RuBr2 + O⁻", "eV": {"ωB97M-V": 2.62, "PBE0-D3(BJ)": 2.74, "r²SCAN-D4": 3.17, "B2GP-PLYP-D3(BJ)": 3.46, "CCSD(T)": 3.06}, "agreement": "They agree on its sign, and span 0.84 eV (32% of ωB97M-V's).", "of_which_eV": {"zero-point": -0.09, "spin–orbit": 0.0}, "dissociation_energy_of_RuOBr2⁻_into_these_in_ωB97M-V_eV": 5.8}, {"ion pair": "e⁻ + RuOBr2 → RuBr2⁺ + O⁻ + e⁻", "eV": {"ωB97M-V": 12.03, "PBE0-D3(BJ)": 12.0, "r²SCAN-D4": 12.21, "B2GP-PLYP-D3(BJ)": 12.67, "CCSD(T)": 12.4}, "agreement": "They agree on its sign, and span 0.67 eV (6% of ωB97M-V's).", "of_which_eV": {"zero-point": -0.08, "spin–orbit": -0.11}}]}, {"parts": [{"species": "RuOBr", "name": "bromooxoruthenium", "spins": {"RuOBr": "quartet", "RuOBr⁺": "singlet", "RuOBr⁻": "quintet"}, "in_ωB97M-V_eV": {"adiabatic ionisation energy": 8.99, "adiabatic electron affinity": 2.58}}, {"species": "Br", "name": "bromine atom", "spins": {"Br": "doublet", "Br⁺": "triplet", "Br⁻": "singlet"}, "in_ωB97M-V_eV": {"adiabatic ionisation energy": 11.71, "adiabatic electron affinity": 3.23}}], "thresholds": [{"bond dissociation energy at 0 K": "RuOBr2 → RuOBr + Br", "eV": {"ωB97M-V": 2.86, "PBE0-D3(BJ)": 2.97, "r²SCAN-D4": 3.13, "B2GP-PLYP-D3(BJ)": 3.31, "CCSD(T)": 3.1}, "agreement": "They agree on its sign, and span 0.45 eV (16% of ωB97M-V's).", "of_which_eV": {"zero-point": -0.04, "spin–orbit": -0.16}}, {"dissociative ionisation": "e⁻ + RuOBr2 → RuOBr⁺ + Br + 2 e⁻", "eV": {"ωB97M-V": 11.85, "PBE0-D3(BJ)": 12.1, "r²SCAN-D4": 12.37, "B2GP-PLYP-D3(BJ)": 12.01, "CCSD(T)": 11.95}, "agreement": "They agree on its sign, and span 0.52 eV (4% of ωB97M-V's).", "of_which_eV": {"zero-point": -0.03, "spin–orbit": -0.12}, "dissociation_energy_of_RuOBr2⁺_into_these_in_ωB97M-V_eV": 2.24}, {"dissociative ionisation": "e⁻ + RuOBr2 → RuOBr + Br⁺ + 2 e⁻", "eV": {"ωB97M-V": 14.57, "PBE0-D3(BJ)": 14.72, "r²SCAN-D4": 14.95, "B2GP-PLYP-D3(BJ)": 14.98, "CCSD(T)": 14.78}, "agreement": "They agree on its sign, and span 0.41 eV (3% of ωB97M-V's).", "of_which_eV": {"zero-point": -0.04, "spin–orbit": -0.21}, "dissociation_energy_of_RuOBr2⁺_into_these_in_ωB97M-V_eV": 4.96}, {"dissociative attachment": "e⁻ + RuOBr2 → RuOBr⁻ + Br", "eV": {"ωB97M-V": 0.29, "PBE0-D3(BJ)": 0.47, "r²SCAN-D4": 0.74, "B2GP-PLYP-D3(BJ)": 0.89, "CCSD(T)": 0.55}, "agreement": "They agree on its sign, and span 0.60 eV (207% of ωB97M-V's).", "of_which_eV": {"zero-point": -0.05, "spin–orbit": -0.15}, "dissociation_energy_of_RuOBr2⁻_into_these_in_ωB97M-V_eV": 3.47}, {"dissociative attachment": "e⁻ + RuOBr2 → RuOBr + Br⁻", "eV": {"ωB97M-V": -0.37, "PBE0-D3(BJ)": -0.3, "r²SCAN-D4": -0.19, "B2GP-PLYP-D3(BJ)": 0.08, "CCSD(T)": -0.16}, "agreement": "They disagree on its sign, and span 0.45 eV (122% of ωB97M-V's).", "of_which_eV": {"zero-point": -0.04, "spin–orbit": 0.0}, "dissociation_energy_of_RuOBr2⁻_into_these_in_ωB97M-V_eV": 2.81}, {"ion pair": "e⁻ + RuOBr2 → RuOBr⁺ + Br⁻ + e⁻", "eV": {"ωB97M-V": 8.62, "PBE0-D3(BJ)": 8.84, "r²SCAN-D4": 9.04, "B2GP-PLYP-D3(BJ)": 8.77, "CCSD(T)": 8.69}, "agreement": "They agree on its sign, and span 0.42 eV (5% of ωB97M-V's).", "of_which_eV": {"zero-point": -0.03, "spin–orbit": 0.03}}]}], "notes": ["In ωB97M-V the lowest dissociative ionisation here is e⁻ + RuOBr2 → RuOBr⁺ + Br + 2 e⁻, at 11.85 eV. It's the lowest in the other methods too.", "In ωB97M-V the lowest dissociative attachment here is e⁻ + RuOBr2 → RuOBr + Br⁻, at -0.37 eV. It's the lowest in the other methods too."]}, "structures": [{"species": "RuOBr2", "spin": "singlet", "⟨S²⟩_in_ωB97M-V": 0.05, "spins_relaxed": ["singlet", "triplet", "quintet"], "electronic_energies_of_other_low_spins_over_this_one_eV": {"triplet": {"ωB97M-V": 0.16, "PBE0-D3(BJ)": 0.06, "r²SCAN-D4": -0.03, "B2GP-PLYP-D3(BJ)": 0.24}}, "starts_relaxed": {"by the learned potential": 54, "by DFT": 15}, "in_ωB97X-D3(BJ)": {"parts": [{"part": "Ru", "count": 1, "Hirshfeld_charge_e": 0.5}, {"part": "O", "count": 1, "distances_Å": {"Ru–O": 1.588}, "Hirshfeld_charge_e": -0.18}, {"part": "Br", "count": 2, "distances_Å": {"Ru–Br": 2.328}, "Hirshfeld_charge_e": -0.16}], "angles_degrees": {"Br–Ru–Br": [111], "Br–Ru–O": [125]}, "zero_point_energy_eV": 0.13, "harmonic_wavenumbers_cm⁻¹": "75 134 184 285 333 1088", "atoms_Å": "Ru 0.000 0.000 0.000; O 0.421 -1.502 0.298; Br -2.177 0.815 0.119; Br 1.473 1.695 -0.611"}}, {"species": "RuOBr2⁺", "spin": "doublet", "⟨S²⟩_in_ωB97M-V": 0.78, "spins_relaxed": ["doublet", "quartet"], "electronic_energies_of_other_low_spins_over_this_one_eV": {"quartet": {"ωB97M-V": 0.31, "PBE0-D3(BJ)": 0.18, "r²SCAN-D4": 0.16, "B2GP-PLYP-D3(BJ)": 0.21}}, "starts_relaxed": {"by the learned potential": 24, "by DFT": 15}, "in_ωB97X-D3(BJ)": {"parts": [{"part": "Ru", "count": 1, "Hirshfeld_charge_e": 0.7, "Hirshfeld_spin": 0.56}, {"part": "O", "count": 1, "distances_Å": {"Ru–O": 1.582}, "Hirshfeld_charge_e": -0.05, "Hirshfeld_spin": -0.12}, {"part": "Br", "count": 2, "distances_Å": {"Ru–Br": 2.25}, "Hirshfeld_charge_e": 0.17, "Hirshfeld_spin": 0.28}], "angles_degrees": {"Br–Ru–Br": [112], "Br–Ru–O": [124]}, "zero_point_energy_eV": 0.14, "harmonic_wavenumbers_cm⁻¹": "84 95 199 324 394 1156", "atoms_Å": "Ru 0.000 0.000 0.000; O 0.398 -1.504 0.286; Br -2.104 0.787 0.121; Br 1.472 1.601 -0.578"}}, {"species": "RuOBr2⁻", "spin": "doublet", "⟨S²⟩_in_ωB97M-V": 0.75, "spins_relaxed": ["doublet", "quartet", "sextet"], "electronic_energies_of_other_low_spins_over_this_one_eV": {"quartet": {"ωB97M-V": 0.29, "PBE0-D3(BJ)": 0.19, "r²SCAN-D4": 0.06, "B2GP-PLYP-D3(BJ)": 0.27}}, "starts_relaxed": {"by the learned potential": 44, "by DFT": 18}, "in_ωB97X-D3(BJ)": {"parts": [{"part": "Ru", "count": 1, "Hirshfeld_charge_e": 0.2, "Hirshfeld_spin": 0.72}, {"part": "O", "count": 1, "distances_Å": {"Ru–O": 1.637}, "Hirshfeld_charge_e": -0.37, "Hirshfeld_spin": 0.23}, {"part": "Br", "count": 2, "distances_Å": {"Ru–Br": 2.424}, "Hirshfeld_charge_e": -0.41, "Hirshfeld_spin": 0.02}], "angles_degrees": {"Br–Ru–Br": [118], "Br–Ru–O": [121]}, "zero_point_energy_eV": 0.118, "harmonic_wavenumbers_cm⁻¹": "62 94 167 222 294 1062", "atoms_Å": "Ru 0.000 0.000 0.000; O 0.426 -1.555 0.283; Br -2.308 0.718 0.179; Br 1.658 1.658 -0.615"}}], "notes_on_the_results": {"doubts": ["ωB97M-V is 0.46 eV from CCSD(T) for e⁻ + RuOBr2 → RuBr2⁻ + O (and over 0.35 eV for 3 more thresholds), so the main value is unsure.", "CCSD(T) is unsure, since its triples move it by 1.16 eV for e⁻ + RuOBr2 → RuBr2 + O⁺ + 2 e⁻ (and over 0.6 eV for 6 more thresholds).", "The methods disagree on the spin of RuOBr2: the triplet is lower in r²SCAN-D4, by up to 0.03 eV. The relaxed RuOBr2 is taken as the singlet in every method.", "In the reference determinant of CCSD(T), RuOBr2 is a mixture of spins (⟨S²⟩ is 0.43, against 0.00 for a pure singlet), which makes CCSD(T) less sure.", "In the reference determinant of B2GP-PLYP-D3(BJ), RuOBr2⁺ is a mixture of spins (⟨S²⟩ is 0.93, against 0.75 for a pure doublet), which makes B2GP-PLYP-D3(BJ) less sure.", "The methods disagree on the spin of RuBr2⁺: the sextet is lower in r²SCAN-D4, by up to 0.02 eV. The relaxed RuBr2⁺ is taken as the quartet in every method.", "The methods disagree on the spin of RuOBr: the doublet is lower in ωB97M-V, by up to 0.02 eV. The relaxed RuOBr is taken as the quartet in every method.", "The methods disagree on the spin of RuOBr⁺: the quintet is lower in r²SCAN-D4, by up to 0.07 eV. The relaxed RuOBr⁺ is taken as the singlet in every method.", "In the reference determinant of B2GP-PLYP-D3(BJ), RuOBr2⁺ at the neutral's structure is a mixture of spins (⟨S²⟩ is 0.97, against 0.75 for a pure doublet), which makes B2GP-PLYP-D3(BJ) less sure.", "In ωB97M-V, RuOBr2 at the anion's structure is a mixture of spins (⟨S²⟩ is 0.41, against 0.00 for a pure singlet), and no energy is corrected for that."]}, "run_times": ["search over shapes, conformers and spins, with the learned potential OrbMol-v2, 2 runs (3 to 4 atoms): 12 to 19 s each on 4 vCPUs (AMD EPYC, Intel Xeon).", "ωB97X-D3(BJ) relaxations of a neutral species, with its vibrations, and its single points in four functionals and with spin–orbit coupling, and its ions at that structure, its Hartree–Fock orbitals and its dipole in small fields, in PySCF, 5 runs (1 to 4 atoms): 18 to 2,626 s each on 4 vCPUs (AMD EPYC).", "CCSD(T) in a quadruple-zeta basis, in PySCF, 6 runs (4 atoms): 519 to 1,014 s each on 16 vCPUs (AMD EPYC, Intel Xeon).", "search over the ions' shapes, conformers and spins, with the learned potential OrbMol-v2, 3 runs (3 to 4 atoms): 19 to 27 s each on 4 vCPUs (AMD EPYC, Intel Xeon).", "ωB97X-D3(BJ) relaxations of a cation, with its vibrations, and its single points in four functionals and with spin–orbit coupling, in PySCF, 5 runs (1 to 4 atoms): 7 to 1,702 s each on 4 vCPUs (AMD EPYC, Intel Xeon).", "ωB97X-D3(BJ) relaxations of an anion, with its vibrations, and its single points in four functionals and with spin–orbit coupling, in PySCF, 5 runs (1 to 4 atoms): 10 to 1,973 s each on 4 vCPUs (AMD EPYC, Intel Xeon).", "CCSD(T) in a quadruple-zeta basis, in PySCF, 12 runs (3 atoms): 57 to 814 s each on 8 vCPUs (AMD EPYC).", "CCSD(T) in a quadruple-zeta basis, in PySCF, 6 runs (1 atoms): 5 to 16 s each on 4 vCPUs (AMD EPYC).", "a repeat of two charges' ωB97M-V single points, for the orbital between them, in PySCF, 3 runs (4 atoms): 168 to 203 s each on 4 vCPUs (Intel Xeon)."]}